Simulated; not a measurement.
{"formula": "ThPaN3", "space_group": "Pnma", "property": "spin–orbit splittings at the band edges", "method": {"name": "r²SCAN with spin–orbit coupling", "program": "dft", "known_error": "In our tests on 11 semiconductors with no atom heavier than tellurium, r²SCAN's split-off energies were typically 5% under the measured ones (in Carrier and Wei, arXiv:cond-mat/0403409), while its gaps are usually too narrow, and its spin splittings have had only one test against measurement (Sakano et al., arXiv:1205.3005)."}, "notes": ["The bands, and so the gap, were made self-consistent with spin–orbit coupling, with no atom moved.", "The crystal has an inversion, which with time reversal keeps every level twofold, so no band's spins are split.", "Coordinates of k are in the reciprocal axes of the conventional cell.", "The remaining notes are on the crystal's structure and ground state.", "Few compounds of Pa have been made, so a missing competing phase is likelier than usual.", "The gap in r²SCAN is typically 20 to 30% too narrow, by our tests.", "With spin–orbit coupling a gap in r²SCAN is usually too narrow, so it needn't be nearer the real one than the gap without."], "structure": {"cell": {"a": 6.088, "b": 8.726, "c": 5.944}, "sites": [["Th", "4c", 0.0434, 0.25, 0.4878], ["Pa", "4a", 0, 0, 0], ["N", "4c", 0.4378, 0.25, 0.6308], ["N", "8d", 0.192, 0.5707, 0.696]], "relaxed_in": "r²SCAN", "starting_structure": "a guess, made by putting other elements into another crystal's structure, and relaxing or resizing it with learned potentials"}, "values": {"r²SCAN_gap_without_the_coupling_eV": 2.28, "r²SCAN_gap_with_the_coupling_eV": 1.97, "valence_top_at": "Γ", "conduction_bottom_at": "near k = (0, 0, 0.38)", "valence_spin_splitting_meV": 0, "valence_spin_splitting_coefficient_α_eV_Å": 0, "conduction_spin_splitting_meV": 0, "conduction_spin_splitting_coefficient_α_eV_Å": 0}, "ground_state": {"method": "r²SCAN", "program": "dft", "energy_above_hull_meV_per_atom": 0, "magnetic_order": "none"}, "notes_on_the_results": {"notes": ["Without the coupling, neither edge is a threefold level that lies clear of the other bands, so no split-off energy is given."]}, "run_times": {"this_property": ["r²SCAN+SOC single point with band energies (20 atoms, 36 k-points, with a search for the band edges over many further k-points): 21 s on 16 vCPUs (Intel Xeon)."]}}